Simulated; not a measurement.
{"formula": "AlP", "space_group": "P6_3mc", "property": "quasiparticle band gap", "method": {"name": "G₀W₀ from r²SCAN, without phonons or spin–orbit coupling", "program": "dft", "known_error": "In our tests on 44 semiconductors without heavy atoms, none an oxide, G₀W₀ from r²SCAN missed the measured band gap by 0.15 eV on average, and was more often too wide."}, "notes": ["The DFT code gives the quasiparticle levels, and our own scripts extrapolate them in plane waves and k-points and interpolate them onto a denser mesh of k-points."], "values": {"band_gap_eV": 3.04, "gap_type": "indirect", "valence_top_at": "Γ", "conduction_bottom_at": "M", "least_direct_gap_eV": 3.59, "least_direct_gap_at": "Γ", "numerical_error_eV": 0.05, "quasiparticle_weight_at_valence_top": 0.77, "quasiparticle_weight_at_conduction_bottom": 0.8, "gap_between_the_same_states_in_r²SCAN_eV": 2.3, "gap_between_the_same_states_with_bare_exchange_eV": 7.9}, "measured": ["Measured on AlP (phase not stated): band gap 2.5 eV (indirect, at low temperature).", "Measured on AlP (F-43m): band gap 2.43 eV.", "Measured on AlP (F-43m): band gap 2.45 eV (300 K, indirect).", "Measured on AlP (F-43m): smallest direct gap 3.6 eV (298 K, at zone centre).", "Measured on AlP (zincblende, F-43m): smallest direct gap 3.63 eV (at zone centre, extrapolated to 0 K).", "Measured on AlP (F-43m): smallest direct gap 3.6 eV (298 K)."], "structure": {"cell": {"a": 3.868, "c": 6.35}, "sites": [["Al", "2b", "1/3", "2/3", 0], ["P", "2b", "1/3", "2/3", 0.3748]], "relaxed_in": "r²SCAN", "starting_structure": "a calculated one from the Alexandria database"}, "ground_state": {"method": "r²SCAN", "program": "dft", "energy_above_hull_meV_per_atom": 5, "band_gap_eV": 2.3, "magnetic_order": "none"}, "notes_on_the_results": {"notes": ["On 108 k-points, with the screening and the empty bands cut off at 100 eV, G₀W₀'s gap is an unconverged 2.87 eV. Extrapolating the mesh, from 48 and 108 points, changes that by +0.01 eV. Extrapolating the basis, by runs with harder PAW files and cutoffs of up to 400 eV on a coarser mesh, and by a remainder that is fitted to higher cutoffs in small cells, changes it by +0.16 eV. The numerical error is about ±0.05 eV, mostly from the basis.", "The remaining notes are on the crystal's structure and ground state.", "The crystal lies 5 meV per atom above another structure of this formula, a measured one (COD 9008831) in space group F-43m."]}, "run_times": {"this_property": ["G₀W₀@r²SCAN quasiparticle energies with their ground state, 6 runs (4 atoms): from 9 s (2×2×2 k-mesh, 195 bands, 100 eV screening cutoff) to 87 s (2×2×2 k-mesh, 1,511 bands, 400 eV screening cutoff) on 4 vCPUs (Intel Xeon), summing to 3.0 min.", "r²SCAN single point with band energies (4 atoms, 144 k-points, bands at 16 k-points): 6 s on 4 vCPUs (Intel Xeon).", "Together these used 12 vCPU-minutes."]}}